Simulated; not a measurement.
{"formula": "Hf2Ir3In2", "space_group": "R-3m", "property": "electric field gradients and quadrupole couplings", "method": {"name": "r²SCAN", "program": "dft", "known_error": "These runs use's own PAW data, which differ from the ground state's."}, "notes": ["The gradients are for atoms at rest. Vzz is the tensor's principal value of largest size. A coupling is the size of eQVzz/h, for the isotope's tabulated quadrupole moment Q (Stone, IAEA, INDC(NDS)-0833, 2021). A site's number counts its element's sites in the structure's order.", "Spin–orbit coupling is left out, which can move the gradients at and beside Hf, Ir and In. In our tests it moved some heavy elements' by next to nothing, and Bi's in Bi₂Se₃ by over half."], "caution": "Some of these results are doubtful; see the notes after them.", "values": {"sites": {"Hf": {"Vzz_1e21_V_per_m2": 25.5, "asymmetry": 0.0, "isotope": "177Hf", "quadrupole_coupling_size_MHz": 2077, "highest_NQR_line_MHz": 445}, "Ir1": {"Vzz_1e21_V_per_m2": 4.16, "asymmetry": 0.0, "Vzz_axis": "along c (towards a neighbouring In)", "isotope": "191Ir", "quadrupole_coupling_size_MHz": 82.1, "highest_NQR_line_MHz": 41.1}, "Ir2": {"Vzz_1e21_V_per_m2": 9.5, "asymmetry": 0.0, "Vzz_axis": "along c (along its bonds to Hf and In)", "isotope": "191Ir", "quadrupole_coupling_size_MHz": 187, "highest_NQR_line_MHz": 93.7}, "In": {"Vzz_1e21_V_per_m2": -9.24, "asymmetry": 0.0, "isotope": "115In", "quadrupole_coupling_size_MHz": 172, "highest_NQR_line_MHz": 28.7}}}, "structure": {"cell": {"a": 4.57, "c": 21.852}, "sites": [["Hf", "6c", 0, 0, 0.3812], ["Ir", "3a", 0, 0, 0], ["Ir", "6c", 0, 0, 0.2571], ["In", "6c", 0, 0, 0.13]], "relaxed_in": "r²SCAN", "starting_structure": "a guess, made by putting other elements into another crystal's structure, and relaxing or resizing it with learned potentials"}, "ground_state": {"method": "r²SCAN", "program": "dft", "energy_above_hull_meV_per_atom": 0, "magnetic_order": "none"}, "notes_on_the_results": {"notes": ["By Löwdin's projections in the DFT code, Ir1's d orbitals hold 8.02 electrons, and dxy + dx²−y² − (dxz + dyz)/2 − dz² is −0.04, with z along the axis of Vzz; Ir2's d orbitals hold 8.10 electrons, and dxy + dx²−y² − (dxz + dyz)/2 − dz² is +0.07, with z along the axis of Vzz. These counts move charge from anions to cations, so they compare only between sites with like neighbours, and to about 0.03 electron. A positive imbalance makes Vzz more positive, but uneven p orbitals, which aren't counted, often outweigh it.", "The gradient at Ir1 and Ir2 is less sure than the known error says.", "At Hf and In, a coarser mesh of k-points may change the gradient by up to a quarter, or by 0.04 × 10²¹ V/m² where it is small."]}, "run_times": {"this_property": ["r²SCAN single point with electric field gradients (7 atoms, 2,916 k-points): 52 s on 4 vCPUs (Intel Xeon).", "r²SCAN single point with electric field gradients on a coarser k-mesh as a check (7 atoms, 1,372 k-points): 23 s on 4 vCPUs (Intel Xeon).", "r²SCAN single point (7 atoms, 864 k-points): 24 s on 4 vCPUs (AMD EPYC).", "Together these used 6.6 vCPU-minutes."]}}